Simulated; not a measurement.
{"material": "amorphous SiO₂/largely crystalline HfO₂ with an oxide layer of 75% Zr and 25% Pb", "family": "dipole layers between amorphous silica and largely crystalline hafnia", "design": {"dopant": "Zr", "codopant": "Pb", "share": 25}, "added_cations_1e14_per_cm2": {"Pb": 1.81, "Zr": 5.44}, "method": "Learned potentials made this structure. NEP89 quenched the two films, and PET-MAD relaxed them, and then, with every mass set to 25 u, melted the middle of the stack at 5000 K, held it at 3200 K for 4.5 ps, cooled it to 1400 K in 9 ps and then to 100 K, and relaxed it. r²SCAN at 500 eV (PAW, Γ point, dipole correction) then relaxed it for up to 12 steps, towards 0.12 eV/Å. Atoms tagged 0 stayed where the potentials put them, and those tagged 2 moved as one body. The undoped stacks' and crystalline oxides' values were calculated beforehand in the DFT code, with the same PAW files. A threshold shift is the vacuum step of a blank, which is the same stack with a layer of HfO₂, less this stack's.", "check_against_measurements": "This method missed its check: for six elements, differences between mean shifts were 0.32 V off, where 0.25 was allowed and predicting no change gives 0.44. That supports a large change's direction, and not its size. The other quantities are unchecked. No measured shift was compared for Pb. No measured shift was compared for Zr.", "limits": "There is no silicon channel, gate metal or fixed charge, and the layer was put at the interface by hand. The potentials have no explicit long-range electrostatics. PET-MAD's energies favour large dipoles more than r²SCAN's do, so it probably exaggerates differences between layers. The slab's free faces can set its gap. The melt's height is fixed by an assumed volume for each oxide, which the added thickness mostly repeats.", "note": "This is one small glass. Its step scatters from glass to glass by 0.6 to 1.2 V, depending on the layer, so only the mean of many is a prediction. A state's shares are as the DFT code divides it among the atoms, and another division would give other shares.", "zero_of_the_shifts": "The blank only adds HfO₂ to HfO₂, which should shift nothing, yet its vacuum step lies 0.26 ± 0.05 V from that of the stack with no layer, for an unknown cause. So the zero of these shifts is unsure by about that much, and those from the blank were mostly more negative than the measured ones. This layer's mean shift is negative from the blank and positive from the stack with no layer, so the calculation doesn't show which way it moves a threshold.", "threshold_shift_of_all_cells_V": {"mean": -0.246, "standard_error": 0.059, "cells": 128, "mean_from_the_stack_with_no_layer": 0.019}, "r2SCAN": {"vacuum_step_hafnia_less_silica_eV": -1.763, "slab_gap_eV": 3.953, "highest_filled_state_shares": {"O": 0.94, "Si": 0.0, "Hf": 0.02, "Zr": 0.03, "Pb": 0.0}, "lowest_empty_state_shares": {"O": 0.43, "Si": 0.0, "Hf": 0.17, "Zr": 0.12, "Pb": 0.28}, "threshold_shift_V": 0.673, "largest_force_left_eV_per_angstrom": 0.1, "dopants": {"Pb": {"effective_coordination_number": 2.93, "oxygen_bond_angstrom": 2.291, "share_of_its_oxygens_on_Si": 0.17, "share_of_its_oxygens_on_Hf": 0.67}, "Zr": {"effective_coordination_number": 4.98, "oxygen_bond_angstrom": 2.052, "share_of_its_oxygens_on_Si": 0.3, "share_of_its_oxygens_on_Hf": 0.67}}, "Si_O_Si_bridges": 43, "oxygens_on_one_Si": 10, "O_O_bonds": 0}, "structure_from_the_learned_potentials": {"cell_angstrom": [10.5, 10.5, 30.0], "elements": "O O O Si O O Si Si O O O O O O Si O O Si Si O O O Si O O Si Si Si Si O O O Si Si O O O O O O O O O Si O Si O O O O O O Si Si Si O Si O Si O Si O O Si O Si Si O O O O O O O Hf Hf O O O Hf O O O Hf O Hf Hf O O O O Hf O Hf O O Hf O Hf O Hf O O Hf O Hf O O O O O O Hf O O O O Hf Hf Hf O O O O O Hf O Hf O O O Hf Hf Hf O O Hf O Hf O O O O O O Zr O O Zr Zr Zr O Zr Pb Pb O O O O O O O O O Zr O", "tags": "0101010001001100011110011111000000101000011100110011001110000000111100112121111221111222211111112111122221221222211122112221111212112112212211211111111111111111111111", "positions_angstrom": [[1.491, 1.993, 9.106], [10.049, 3.471, 12.495], [9.067, 2.102, 5.6], [3.565, 9.055, 14.664], [9.126, 8.83, 7.758], [4.031, 7.627, 15.221], [10.117, 4.784, 8.482], [3.852, 3.66, 6.769], [1.049, 8.034, 7.824], [5.529, 8.344, 10.358], [8.272, 7.332, 5.757], [5.706, 0.946, 8.327], [7.302, 2.134, 10.068], [0.543, 10.1, 9.144], [5.2, 6.271, 7.384], [8.322, 10.027, 5.562], [3.523, 3.583, 8.329], [1.785, 0.473, 9.692], [9.558, 4.654, 11.515], [9.672, 6.166, 12.136], [8.13, 8.25, 11.693], [2.605, 4.09, 5.857], [10.39, 8.672, 8.76], [3.406, 0.806, 9.367], [6.144, 9.875, 12.389], [7.064, 3.113, 11.337], [6.787, 9.085, 11.133], [1.427, 0.511, 15.527], [1.323, 4.971, 6.231], [8.034, 4.657, 5.954], [4.728, 7.453, 6.378], [4.507, 6.543, 8.831], [7.152, 0.854, 9.078], [3.943, 8.838, 6.674], [2.89, 8.096, 10.643], [4.949, 4.838, 6.679], [10.279, 4.684, 10.066], [9.481, 3.463, 7.778], [6.614, 1.457, 5.881], [8.233, 0.871, 7.859], [0.058, 4.29, 5.492], [7.398, 10.057, 9.986], [3.546, 4.202, 13.136], [4.131, 7.991, 9.551], [1.112, 4.947, 7.859], [1.286, 8.006, 6.212], [1.856, 10.48, 11.255], [3.162, 2.988, 10.854], [4.82, 10.1, 6.247], [6.773, 6.34, 7.645], [5.572, 3.723, 11.323], [9.99, 7.713, 9.96], [9.26, 3.594, 6.16], [5.319, 1.043, 6.737], [3.03, 2.444, 9.349], [3.01, 8.989, 13.128], [4.215, 3.232, 12.028], [9.29, 6.03, 7.842], [9.034, 8.709, 6.133], [0.013, 8.662, 5.484], [8.076, 6.075, 6.761], [2.578, 8.879, 5.823], [1.52, 6.485, 5.734], [8.101, 0.973, 6.236], [4.783, 10.138, 14.976], [2.07, 8.957, 11.809], [9.684, 7.682, 11.542], [0.551, 8.387, 12.155], [3.565, 8.89, 8.252], [4.25, 2.17, 6.341], [4.605, 1.944, 13.017], [0.506, 0.646, 14.217], [6.881, 5.431, 23.81], [2.589, 3.994, 20.654], [4.169, 5.668, 23.91], [4.424, 9.204, 20.221], [9.387, 6.012, 15.58], [2.886, 0.983, 20.497], [4.152, 4.518, 15.93], [4.286, 1.766, 23.949], [8.193, 0.317, 23.952], [2.669, 8.958, 19.123], [8.561, 3.81, 20.527], [1.77, 0.346, 18.873], [8.853, 2.575, 17.998], [6.95, 7.359, 23.124], [1.387, 3.624, 22.341], [5.247, 7.381, 24.343], [10.467, 3.549, 23.929], [0.547, 10.248, 20.466], [7.103, 0.397, 16.161], [9.252, 4.149, 16.7], [8.786, 5.553, 18.132], [1.758, 3.932, 18.587], [8.287, 1.285, 21.522], [7.141, 7.396, 16.536], [9.543, 9.139, 23.745], [2.606, 6.66, 20.977], [4.161, 5.31, 20.048], [8.902, 0.162, 18.898], [9.351, 2.045, 19.898], [8.009, 8.117, 24.516], [8.296, 6.241, 21.979], [9.159, 5.168, 23.504], [5.676, 2.015, 22.516], [4.545, 1.987, 19.784], [2.7, 2.175, 22.868], [4.879, 5.456, 22.095], [2.367, 1.829, 15.488], [2.315, 5.081, 23.347], [2.964, 0.058, 24.109], [8.468, 9.072, 22.035], [6.371, 3.937, 22.362], [3.802, 3.531, 18.501], [3.241, 9.379, 21.845], [5.498, 3.681, 20.506], [10.242, 6.828, 23.99], [4.158, 8.995, 23.579], [5.288, 0.37, 16.97], [8.954, 0.662, 16.85], [4.616, 3.716, 24.424], [5.477, 0.076, 24.07], [8.004, 3.356, 23.408], [8.287, 0.278, 13.791], [0.008, 7.407, 20.793], [9.445, 9.055, 20.128], [5.633, 5.429, 18.396], [9.37, 1.86, 23.286], [0.802, 2.225, 19.152], [0.191, 0.411, 23.897], [5.022, 7.3, 20.019], [5.587, 3.752, 17.185], [6.813, 0.176, 22.444], [1.587, 7.209, 19.357], [7.185, 4.347, 16.127], [2.862, 7.409, 23.805], [1.672, 0.279, 22.376], [5.42, 9.202, 18.189], [1.279, 6.886, 22.598], [5.784, 8.83, 22.176], [0.24, 1.996, 21.747], [0.03, 5.14, 21.944], [0.821, 8.855, 22.712], [5.612, 0.333, 20.51], [0.764, 4.127, 16.888], [9.22, 5.678, 20.138], [5.904, 1.967, 18.2], [7.376, 2.348, 12.75], [9.173, 7.484, 16.957], [6.387, 0.699, 13.841], [6.305, 7.35, 18.354], [2.309, 9.638, 15.553], [3.75, 2.925, 14.711], [2.571, 6.131, 15.857], [7.212, 6.077, 14.683], [2.825, 5.936, 18.359], [0.028, 8.17, 18.402], [3.591, 0.84, 18.09], [0.685, 0.546, 16.999], [7.981, 4.427, 11.208], [0.557, 5.325, 19.376], [9.278, 9.281, 16.259], [8.032, 7.702, 19.336], [5.32, 2.168, 15.67], [9.49, 1.813, 13.608], [9.235, 2.378, 15.473]]}, "structure_after_r2SCAN": {"cell_angstrom": [10.5, 10.5, 30.0], "elements": "O O O Si O O Si Si O O O O O O Si O O Si Si O O O Si O O Si Si Si Si O O O Si Si O O O O O O O O O Si O Si O O O O O O Si Si Si O Si O Si O Si O O Si O Si Si O O O O O O O Hf Hf O O O Hf O O O Hf O Hf Hf O O O O Hf O Hf O O Hf O Hf O Hf O O Hf O Hf O O O O O O Hf O O O O Hf Hf Hf O O O O O Hf O Hf O O O Hf Hf Hf O O Hf O Hf O O O O O O Zr O O Zr Zr Zr O Zr Pb Pb O O O O O O O O O Zr O", "tags": "0101010001001100011110011111000000101000011100110011001110000000111100112121111221111222211111112111122221221222211122112221111212112112212211211111111111111111111111", "positions_angstrom": [[1.491, 1.993, 9.106], [10.017, 3.553, 12.454], [9.067, 2.102, 5.6], [3.45, 9.168, 14.656], [9.126, 8.83, 7.758], [3.936, 7.789, 15.319], [10.117, 4.784, 8.482], [3.852, 3.66, 6.769], [1.049, 8.034, 7.824], [5.508, 8.35, 10.35], [8.272, 7.332, 5.757], [5.706, 0.946, 8.327], [7.322, 2.165, 10.023], [0.558, 10.095, 9.141], [5.2, 6.271, 7.384], [8.322, 10.027, 5.562], [3.523, 3.583, 8.329], [1.794, 0.478, 9.683], [9.527, 4.729, 11.481], [9.641, 6.22, 12.128], [8.081, 8.292, 11.721], [2.605, 4.09, 5.857], [10.39, 8.672, 8.76], [3.418, 0.819, 9.373], [6.042, 9.928, 12.347], [7.035, 3.195, 11.236], [6.738, 9.116, 11.137], [1.256, 0.615, 15.368], [1.323, 4.971, 6.231], [8.034, 4.657, 5.954], [4.728, 7.453, 6.378], [4.507, 6.543, 8.831], [7.152, 0.854, 9.078], [3.943, 8.838, 6.674], [2.86, 8.091, 10.627], [4.949, 4.838, 6.679], [10.292, 4.732, 10.061], [9.481, 3.463, 7.778], [6.614, 1.457, 5.881], [8.233, 0.871, 7.859], [0.058, 4.29, 5.492], [7.391, 10.074, 10.002], [3.553, 4.401, 12.974], [4.113, 7.986, 9.548], [1.112, 4.947, 7.859], [1.286, 8.006, 6.212], [1.865, 10.49, 11.243], [3.102, 3.035, 10.823], [4.82, 10.1, 6.247], [6.773, 6.34, 7.645], [5.542, 3.791, 11.142], [9.939, 7.751, 9.969], [9.26, 3.594, 6.16], [5.319, 1.043, 6.737], [3.02, 2.448, 9.338], [2.962, 8.966, 13.114], [4.202, 3.372, 11.918], [9.29, 6.03, 7.842], [9.034, 8.709, 6.133], [0.013, 8.662, 5.484], [8.076, 6.075, 6.761], [2.578, 8.879, 5.823], [1.52, 6.485, 5.734], [8.101, 0.973, 6.236], [4.61, 10.309, 14.888], [2.041, 8.962, 11.786], [9.639, 7.734, 11.549], [0.513, 8.43, 12.151], [3.565, 8.89, 8.252], [4.25, 2.17, 6.341], [4.546, 2.102, 12.936], [0.349, 0.673, 14.05], [6.589, 5.684, 23.578], [2.302, 4.261, 20.431], [3.877, 5.921, 23.677], [4.156, 9.417, 20.011], [9.117, 6.198, 15.346], [2.582, 1.252, 20.311], [3.897, 4.704, 15.752], [3.994, 2.018, 23.717], [7.901, 0.569, 23.719], [2.398, 9.191, 18.922], [8.313, 4.034, 20.283], [1.518, 0.576, 18.685], [8.612, 2.792, 17.773], [6.659, 7.611, 22.891], [1.095, 3.877, 22.108], [4.956, 7.634, 24.11], [10.175, 3.801, 23.697], [0.239, 10.502, 20.235], [6.876, 0.656, 15.98], [9.001, 4.342, 16.458], [8.542, 5.743, 17.898], [1.488, 4.16, 18.365], [7.997, 1.535, 21.298], [6.884, 7.593, 16.311], [9.252, 9.391, 23.512], [2.329, 6.918, 20.743], [3.883, 5.561, 19.825], [8.614, 0.38, 18.678], [9.09, 2.255, 19.67], [7.718, 8.369, 24.284], [8.004, 6.494, 21.746], [8.867, 5.42, 23.271], [5.384, 2.267, 22.284], [4.265, 2.23, 19.625], [2.408, 2.427, 22.635], [4.587, 5.708, 21.862], [2.19, 1.931, 15.292], [2.023, 5.333, 23.114], [2.672, 0.31, 23.876], [8.176, 9.324, 21.802], [6.079, 4.189, 22.129], [3.532, 3.751, 18.305], [2.951, 9.633, 21.617], [5.226, 3.941, 20.286], [9.95, 7.08, 23.757], [3.867, 9.247, 23.347], [5.069, 0.621, 16.855], [8.743, 0.86, 16.647], [4.324, 3.968, 24.192], [5.185, 0.328, 23.837], [7.712, 3.608, 23.176], [8.145, 0.358, 13.688], [-0.26, 7.645, 20.566], [9.159, 9.263, 19.891], [5.361, 5.664, 18.18], [9.078, 2.112, 23.054], [0.54, 2.458, 18.911], [-0.101, 0.663, 23.664], [4.762, 7.522, 19.801], [5.338, 3.968, 17.025], [6.521, 0.428, 22.211], [1.312, 7.438, 19.118], [6.929, 4.518, 15.922], [2.57, 7.661, 23.573], [1.381, 0.531, 22.144], [5.19, 9.443, 18.028], [0.987, 7.138, 22.365], [5.492, 9.082, 21.944], [-0.047, 2.249, 21.515], [-0.261, 5.389, 21.709], [0.529, 9.107, 22.48], [5.314, 0.567, 20.317], [0.521, 4.35, 16.652], [8.953, 5.903, 19.91], [5.67, 2.206, 18.078], [7.287, 2.46, 12.668], [8.908, 7.667, 16.724], [6.256, 0.817, 13.755], [6.022, 7.574, 18.114], [2.143, 9.748, 15.468], [3.543, 3.105, 14.548], [2.332, 6.313, 15.647], [6.918, 6.264, 14.47], [2.554, 6.174, 18.109], [-0.25, 8.383, 18.179], [3.358, 1.06, 17.943], [0.465, 0.703, 16.808], [7.959, 4.506, 11.13], [0.292, 5.559, 19.134], [9.013, 9.473, 16.067], [7.762, 7.903, 19.093], [5.052, 2.376, 15.58], [9.368, 1.876, 13.454], [9.073, 2.53, 15.277]]}, "run_times": ["melt and quench of 2 cells with the learned potential PET-MAD, 64 runs (166 atoms): 2,293 to 5,320 s each on 4 vCPUs (AMD EPYC, Intel Xeon).", "r²SCAN relaxation, 128 runs (166 atoms): 128 to 1,080 s each on 16 vCPUs (AMD EPYC, Intel Xeon).", "HSE06 single point, 4 runs (166 atoms): 468 to 737 s each on 16 vCPUs (AMD EPYC, Intel Xeon)."]}